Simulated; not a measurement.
{"title": "Cu dissolved in CoSi₂", "series": ["Cu in silicides, between the sites", "Cu in silicides, on a metal's site", "Cu in silicides, on a non-metal's site", "Guests in CoSi₂, between the sites", "Guests in CoSi₂, on the Co site", "Guests in CoSi₂, on the Si site"], "method": "Plane-wave PAW DFT in our DFT code, in a neutral periodic cell of the ideal crystal, of fixed size, at 0 K, with no zero-point energy or spin–orbit coupling. The learned potential PET-OMat-S 1.0 proposed starting structures, and gives none of the values. r²SCAN relaxed them with quicker settings: a 2×2×2 k-mesh, a smearing of 0.2 eV, coarser grids, larger cores for a host's late metals, and plane waves that fade out around 390 eV. r²SCAN's energies are single points at those structures, on a 5×5×5 mesh (interpolated from a coarser one) with that cutoff at 510 eV and a search for lower electronic and magnetic states, and are extrapolated from a smearing of 0.1 eV to none. PBEsol, RPBE and optB86b-vdW gave single points on the coarse mesh, with spin only where r²SCAN has moments and with those structures stretched to each one's own lattice, and take r²SCAN's correction for the mesh.", "definitions": "A solution energy is that of putting one guest atom in the crystal, and is positive where that costs energy. The guest comes from face-centred cubic Cu. A removed host atom goes to a reservoir at either of two limits. Each is where the host meets that pure element (hexagonal close-packed Co; diamond-cubic Si) or, if that comes first, where the other element's vacancies cost nothing. Each method has its own limits, which are named as in r²SCAN. These are outer bounds, which ignore antisites, the host's other compounds and any that the guest would form. A relaxation volume is by how much the defect would swell a free crystal, from the cell's pressure. The strain energy is roughly what that swelling would take off the solution energy, and hasn't been taken off. A route's highest saddle includes the making of any vacancy, and so is its activation energy in equilibrium, along its easiest direction. Routes and sites that aren't listed aren't compared, and may be lower.", "known_errors": "These solution energies haven't been checked against measurements. Interstitials' barriers in compounds haven't been checked against measurements. In compounds, activation energies were on average 51% off the measured ones, and 9 of 10 were too high. That misses our mark for the values. In tests, a final mesh 1.6 times as dense moved 9 solution energies by 0.03 eV on average (0.9% of their size, and 0.06 eV at most). Cells of twice the size moved 15 solution energies by 0.05 eV on average (1.4% of their size, and 0.19 eV at most). VASP in our DFT code's place moved 9 solution energies by 0.01 eV on average (0.3% of their size, and 0.03 eV at most).", "doubts": ["Some of these results are doubtful; see the notes after them."], "host": {"name": "CoSi₂", "structure": "fluorite", "space_group": "Fm-3m (225)", "r²SCAN lattice constants, Å": [5.316, 5.316, 5.316], "r²SCAN bulk modulus, GPa": 197, "supercell": "192 sites, at least 15.04 Å from their images", "formation energy, eV per atom": {"r²SCAN": -0.41, "PBEsol": -0.58, "RPBE": -0.41, "optB86b-vdW": -0.45}, "r²SCAN mean Bader charges, e": {"Co": -1.16, "Si": 0.58}, "r²SCAN chemical potentials, in eV from the pure elements'": {"Co-rich": {"Co": 0.0, "Si": -0.62}, "Si-rich": {"Co": -1.23, "Si": 0.0}}}, "sites": {"on the Co site": {"solution energy, eV": {"against pure Co": {"r²SCAN": 1.07, "PBEsol": 1.34, "RPBE": 1.27, "optB86b-vdW": 1.34}, "Co-rich": {"r²SCAN": 1.07, "PBEsol": 1.34, "RPBE": 1.27, "optB86b-vdW": 1.34}, "Si-rich": {"r²SCAN": -0.16, "PBEsol": -0.4, "RPBE": 0.03, "optB86b-vdW": 0.0}}, "agreement": "r²SCAN, PBEsol, RPBE and optB86b-vdW put its value against pure Co from 1.07 to 1.34 eV, a spread of 25% of r²SCAN's value.", "in r²SCAN": {"guest's nearest atoms' distances, Å": {"Si": [2.37, 2.37, 2.37, 2.37, 2.37, 2.37, 2.38, 2.38]}, "guest's Bader charge, e": -0.86, "guest's Bader volume, Å³": 13.6, "guest's moment, μB": 0.0, "relaxation volume, Å³": 3.2, "those distances in the perfect crystal, Å": {"Si": [2.3, 2.3, 2.3, 2.3, 2.3, 2.3, 2.3, 2.3]}, "guest's distance from the site, Å": 0.0, "largest move of a host atom, Å": 0.08, "strain energy of the fixed cell, eV": 0.0, "atoms around the guest (x y z from it, Å)": "Si 1.37 -1.37 1.37; Si -1.37 -1.37 1.37; Si -1.37 1.37 1.37; Si 1.37 -1.37 -1.37; Si 1.37 1.37 -1.37; Si -1.37 1.37 -1.37; Si -1.37 -1.37 -1.37; Si 1.37 1.38 1.37"}}, "on the Si site": {"solution energy, eV": {"against pure Si": {"r²SCAN": 1.66, "PBEsol": 1.77, "RPBE": 1.47, "optB86b-vdW": 1.51}, "Co-rich": {"r²SCAN": 1.05, "PBEsol": 0.9, "RPBE": 0.85, "optB86b-vdW": 0.84}, "Si-rich": {"r²SCAN": 1.66, "PBEsol": 1.77, "RPBE": 1.47, "optB86b-vdW": 1.51}}, "agreement": "r²SCAN, PBEsol, RPBE and optB86b-vdW put its value against pure Si from 1.47 to 1.77 eV, a spread of 18% of r²SCAN's value.", "in r²SCAN": {"guest's nearest atoms' distances, Å": {"Co": [2.32, 2.32, 2.32, 2.32], "Si": [2.67, 2.67, 2.67, 2.68, 2.68, 2.68]}, "guest's Bader charge, e": 0.09, "guest's Bader volume, Å³": 11.9, "guest's moment, μB": 0.0, "relaxation volume, Å³": 1.4, "those distances in the perfect crystal, Å": {"Co": [2.3, 2.3, 2.3, 2.3], "Si": [2.66, 2.66, 2.66, 2.66, 2.66, 2.66]}, "guest's distance from the site, Å": 0.0, "largest move of a host atom, Å": 0.02, "strain energy of the fixed cell, eV": 0.0, "atoms around the guest (x y z from it, Å)": "Co -1.34 -1.34 -1.34; Co 1.34 1.34 -1.33; Co 1.34 -1.33 1.35; Co -1.34 1.34 1.34; Si 0.00 0.00 -2.67; Si 0.00 -2.67 0.00; Si -2.67 0.00 0.00; Si 2.68 0.00 0.00; Si 0.00 2.68 0.00; Si 0.00 0.00 2.68"}}, "added, as an interstitial": {"solution energy, eV": {"r²SCAN": 0.54, "PBEsol": 0.47, "RPBE": 0.71, "optB86b-vdW": 0.73}, "agreement": "r²SCAN, PBEsol, RPBE and optB86b-vdW put it from 0.47 to 0.73 eV, a spread of 48% of r²SCAN's value.", "in r²SCAN": {"form": "The guest is on a site of Co, 0.08 Å from its centre. An atom of Co (4.7 Å from the guest) lies off the sites, 2.39 Å from an atom of Si.", "guest's nearest atoms' distances, Å": {"Si": [2.3, 2.34, 2.36, 2.36, 2.36, 2.39, 2.39, 2.39]}, "guest's Bader charge, e": -0.89, "guest's Bader volume, Å³": 13.5, "guest's moment, μB": 0.0, "relaxation volume, Å³": 5.9, "atoms around the guest (x y z from it, Å)": "Si 1.33 1.33 1.33; Si -1.35 -1.35 -1.35; Si -1.33 -1.33 1.42; Si -1.33 1.42 -1.33; Si 1.42 -1.33 -1.33; Si 1.41 1.41 -1.32; Si -1.32 1.41 1.41; Si 1.41 -1.32 1.41", "strain energy of the fixed cell, eV": 0.01}}}, "compared": {"Co-rich": {"lowest of these sites": {"r²SCAN": "interstitial", "PBEsol": "interstitial", "RPBE": "interstitial", "optB86b-vdW": "interstitial"}, "each route's highest saddle over the guest on its lowest site, eV": {"as an interstitial": {"r²SCAN": 3.07, "PBEsol": 2.99, "RPBE": 2.66, "optB86b-vdW": 2.79}, "by Co vacancies": {"r²SCAN": 5.32, "PBEsol": 5.84, "RPBE": 5.06, "optB86b-vdW": 5.27}, "by Si vacancies": {"r²SCAN": 3.55, "PBEsol": 3.43, "RPBE": 2.68, "optB86b-vdW": 2.89}}, "lowest of these routes": {"r²SCAN": "as an interstitial", "PBEsol": "as an interstitial", "RPBE": "as an interstitial", "optB86b-vdW": "as an interstitial"}}, "Si-rich": {"lowest of these sites": {"r²SCAN": "Co site", "PBEsol": "Co site", "RPBE": "Co site", "optB86b-vdW": "Co site"}, "each route's highest saddle over the guest on its lowest site, eV": {"as an interstitial": {"r²SCAN": 3.76, "PBEsol": 3.86, "RPBE": 3.34, "optB86b-vdW": 3.52}, "by Co vacancies": {"r²SCAN": 3.56, "PBEsol": 3.24, "RPBE": 3.26, "optB86b-vdW": 3.31}, "by Si vacancies": {"r²SCAN": 5.48, "PBEsol": 6.03, "RPBE": 4.6, "optB86b-vdW": 4.96}}, "lowest of these routes": {"r²SCAN": "by Co vacancies", "PBEsol": "by Co vacancies", "RPBE": "by Co vacancies", "optB86b-vdW": "by Co vacancies"}}}, "notes_on_the_results": {"doubts": ["The route by Co vacancies has doubts, which its own record lists.", "The route by Si vacancies has doubts, which its own record lists."]}, "run_times": ["r²SCAN relaxation of the perfect supercell, in our DFT code (192 atoms): 121 s on 16 vCPUs (AMD EPYC).", "r²SCAN single points at the full cutoff, on the fine mesh with a search for lower electronic states, and on the coarse mesh, in our DFT code, 9 runs (192 to 193 atoms): 898 to 2,548 s each on 32 vCPUs (AMD EPYC, Intel Xeon).", "single points in PBEsol, RPBE, optB86b-vdW, in our DFT code, 3 runs (192 atoms): 211 to 239 s each on 8 vCPUs (AMD EPYC).", "relaxations of a reference crystal or molecule in each functional, in our DFT code, 8 runs (1 to 8 atoms): 6 to 29 s each on 8 vCPUs (AMD EPYC).", "a search for single sites' forms with the learned potential PET-OMat-S 1.0, which only proposes structures, 2 runs (192 atoms): 57 to 116 s each on 4 vCPUs (Intel Xeon).", "r²SCAN relaxations of one site, in our DFT code, 2 runs (192 atoms): 95 to 182 s each on 8 vCPUs (AMD EPYC).", "a search for forms and paths with the learned potential PET-OMat-S 1.0, which only proposes structures, 2 runs (193 atoms): 2,512 to 2,694 s each on 8 vCPUs (AMD EPYC, Intel Xeon).", "a stretch of the search for the lowest path, which is many r²SCAN relaxations and elastic bands, in our DFT code, 3 runs (193 atoms): 344 to 3,241 s each on 16 vCPUs (AMD EPYC).", "r²SCAN single points at the full cutoff, on the fine mesh with a search for lower electronic states, and on the coarse mesh, in our DFT code (193 atoms): 69 s on one H100.", "single points in PBEsol, RPBE, optB86b-vdW, in our DFT code (193 atoms): 155 s on one H100."]}